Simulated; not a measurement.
{"formula": "RbAg2AuS2", "space_group": "C2/m", "property": "refractive index and optical absorption", "method": {"name": "r²SCAN+rVV10 by independent particles, moved to HSE06's gap, without excitons, local fields, phonons or spin–orbit coupling", "program": "dft", "known_error": "In our tests on 54 crystals with direct gaps over 1.2 eV, it missed the refractive index measured below the gap by 3% on average, while Abbe numbers were about a quarter too high, and absorption near the edge was often only half the measured."}, "notes": ["If p, d or f levels of Au form a band edge, spin–orbit coupling mixes them, which can shrink the spread between polarisations.", "The onsets share the error of HSE06's gap. In our tests on 80 compounds of Cu or Ag, HSE06 missed the measured gap by 0.35 eV on average, and was usually too narrow.", "Coordinates of k are in the reciprocal axes of the conventional cell.", "The remaining notes are on the crystal's structure and ground state.", "r²SCAN+rVV10 puts Cu's and Ag's filled d levels too high, so such a compound's gap is typically 0.6 to 1.1 eV too narrow, and can close."], "caution": "Some of these results are doubtful; see the notes after them.", "structure": {"cell": {"a": 10.365, "b": 5.764, "c": 5.318, "beta": 91.91}, "sites": [["Rb", "2a", 0, 0, 0], ["Ag", "4f", 0.25, 0.25, 0.5], ["Au", "2d", 0, 0.5, 0.5], ["S", "4i", 0.3366, 0, 0.1873]], "relaxed_in": "r²SCAN+rVV10", "starting_structure": "a guess, made by putting other elements into another crystal's structure, and relaxing or resizing it with learned potentials"}, "values": {"refractive_index_at_long_wavelengths": 2.37, "electronic_permittivity": 5.6, "refractive_index_at_589_nm": 2.56, "refractive_index_at_589_nm_by_polarisation": {"at 12° from c": 2.41, "along b": 2.53, "at 14° from a": 2.74}, "birefringence_at_long_wavelengths": 0.218, "birefringence_at_589_nm": 0.327, "abbe_number": null, "onset_of_direct_absorption_at_1_per_μm_eV": 2.97, "onset_above_band_gap_eV": 0.61, "onset_of_direct_absorption_at_10_per_μm_eV": 3.25, "direct_absorption_at_589_nm_per_μm": 0, "efficiency_of_an_ideal_solar_cell_0.5_μm_thick_by_direct_absorption_percent": 3.7}, "ground_state": {"method": "r²SCAN+rVV10", "program": "dft", "energy_above_hull_meV_per_atom": 20, "magnetic_order": "none"}, "notes_on_the_results": {"notes": ["Every transition is moved up by 0.63 eV, which makes the least direct gap 2.97 eV, as in HSE06. The band gap in HSE06 is 2.37 eV, and without phonons nothing is absorbed between the two.", "The transition across r²SCAN+rVV10's least direct gap, at a point near k = (0, 0, 0.17), is allowed: its Kane energy 2|p|²/m is 1.41 eV, as a mean over polarisations. Another strong transition lies only 0.05 eV higher, and isn't counted.", "Some polarisation reaches 1 per μm at 2.97 eV, and at 3.25 eV all of them do, a spread of 0.28 eV. The first polarisation lies nearly perpendicular to the bc plane and the last at 17° from c, 82° apart.", "Up to 10 eV, the mean ε₂, smoothed by 0.1 eV, has peaks of 7.5 at 3.7 eV, 7.5 at 5.5 eV and 3.2 at 8.7 eV.", "The mean index rises by 0.1931 from 656 to 486 nm, for an Abbe number of 8.1, which doesn't count, since with phonons the crystal would absorb some of that light across its indirect gap.", "Sunlight (AM1.5G) offers 8.0 mA/cm² above the band gap of 2.37 eV, of which a film 500 nm thick on a mirror, with no reflection at its front, absorbs 2.0 by direct transitions. With only the radiative loss of a perfect absorber with that gap, a film's efficiency would be 3.7%. With so indirect a gap a real film also absorbs with a phonon's help, as silicon does, and could be far more efficient.", "Spin–orbit coupling, which is left out, narrows the least direct gap by 0.11 eV, and may move the onsets by as much."]}, "run_times": {"this_property": ["HSE06 single point with band energies (6 atoms, 64 k-points, bands at 3 k-points): 15 s on 16 vCPUs (Intel Xeon).", "r²SCAN+rVV10 single point with independent-particle optics (6 atoms, 120 k-points, 60-point k-mesh for the optics, 69 bands, k·p interpolation between the k-points): 29 s on 4 vCPUs (Intel Xeon).", "r²SCAN+rVV10 single point with independent-particle optics (6 atoms, 120 k-points, 1 k-point for the optics, 12 empty bands): 20 s on 4 vCPUs (Intel Xeon).", "Together these used 7.3 vCPU-minutes."]}}